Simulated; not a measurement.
{"formula": "Sr2Mo2O5N", "space_group": "Pmmm", "property": "magnetic ground state among collinear orders", "method": {"name": "r²SCAN+U (U = 2.7 eV on Mo)", "program": "dft", "known_error": "On oxides and halides with a U in our tests, it told rightly whether a magnet has a net moment or is an antiferromagnet in 158 of 184, missed measured ordered moments by 0.3 μB on average, and gave an order to 10 of 11 that really have none. Its competing phases and elements may have used any of our builds. Put on one zero, their energies agreed within 0.13 meV per atom in nine of ten, but about one magnetic run in fifty ended in another state."}, "notes": ["The moments are spins alone, and a site's is that within a sphere whose radius is about 0.4 of its atom's shortest bond. That holds only a third to three quarters of a 4d or 5d ion's spin.", "A label such as Mo1 counts that element's sites, in the structure's order."], "caution": "Some of these results are doubtful; see the notes after them.", "values": {"magnetic_order": "antiferromagnetic", "kind_of_order_is_decided_in_this_method": true, "net_moment_μB_per_formula_unit": 0.0, "site_moments_μB": {"Mo1": [0.97, -0.97], "Mo2": [0.74, -0.74], "O3": [0.06, -0.06], "N": [0.18, -0.18]}, "list_of_orders": [{"order": "the ground state's order (spins opposed in none of the Mo1–Mo1 pairs at 3.93 Å, none of the Mo1–Mo2 pairs at 4.02 Å, all of the Mo1–Mo1 pairs at 4.06 Å and all of the Mo2–Mo2 pairs at 4.06 Å)", "energy_meV_per_magnetic_atom": -75}, {"order": "spins opposed in none of the Mo1–Mo1 pairs at 3.93 Å, all of the Mo1–Mo2 pairs at 4.02 Å, all of the Mo1–Mo1 pairs at 4.06 Å and all of the Mo2–Mo2 pairs at 4.06 Å", "energy_meV_per_magnetic_atom": -64}, {"order": "spins opposed in none of the Mo1–Mo1 pairs at 3.93 Å, all of the Mo1–Mo2 pairs at 4.02 Å, none of the Mo1–Mo1 pairs at 4.06 Å and none of the Mo2–Mo2 pairs at 4.06 Å", "energy_meV_per_magnetic_atom": -61}, {"order": "spins opposed in all of the Mo1–Mo1 pairs at 3.93 Å, all of the Mo1–Mo2 pairs at 4.02 Å, all of the Mo1–Mo1 pairs at 4.06 Å and all of the Mo2–Mo2 pairs at 4.06 Å", "energy_meV_per_magnetic_atom": -10.2}, {"order": "parallel spins", "energy_meV_per_magnetic_atom": 0}]}, "structure": {"cell": {"a": 3.941, "b": 4.059, "c": 7.982}, "sites": [["Sr", "2q", 0, 0, 0.257], ["Mo", "1f", 0.5, 0.5, 0], ["Mo", "1h", 0.5, 0.5, 0.5], ["O", "1b", 0.5, 0, 0], ["O", "1d", 0.5, 0, 0.5], ["O", "1e", 0, 0.5, 0], ["O", "2t", 0.5, 0.5, 0.2482], ["N", "1g", 0, 0.5, 0.5]], "relaxed_in": "r²SCAN+U (U = 2.7 eV on Mo)", "starting_structure": "a calculated one from the Open Quantum Materials Database"}, "ground_state": {"method": "r²SCAN+U", "program": "dft", "energy_above_hull_meV_per_atom": 60}, "notes_on_the_results": {"notes": ["By their coarse meshes of k-points, the list's energies can be several meV off.", "Another structure of this formula, one from OQMD in space group P4/mmm, lies 52 meV per atom below the crystal.", "Spins are parallel out to 3.99 Å, and opposed in all of the Mo1–Mo1 pairs at 4.06 Å and in all of the Mo2–Mo2 pairs at 4.06 Å. The spins form alternating (010) layers, 4.1 Å apart. The pairs that O or N bridges at over 140° are Mo–N–Mo at 3.94 Å (180°), all parallel; Mo–O–Mo at 3.94 Å (180°) and 3.99 Å (180°), all parallel; and Mo–O–Mo at 4.06 Å (180°), all opposed.", "This is the lowest state found from 15 collinear starts. The list's distances and energies, per Mo, are from rougher runs with fewer k-points, on the structure relaxed from parallel spins. With the two compared states relaxed and with the full k-points, this state lies 79 meV per Mo below parallel spins. The list leaves out further states, from −59 up.", "The electrons with a U may settle in several states, and this is the lowest that a search found in this cell.", "The crystal comes out as a metal with its U, which suits insulators: a U favours moments, and an order of charges or orbitals that would open a gap can be missed."]}}